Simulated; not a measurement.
{"subject": "Segregation of Al to the coincidence interface of Ir(111) with two sheets of graphene", "series": ["Guests at the coincidence interface of Ir(111) with two sheets of graphene, in which the guest changes", "Al at the interfaces of Ir (fcc), in which the other material or the faces that meet changes"], "method": "Plane-wave PAW r²SCAN+rVV10, at a cutoff of 570 eV, with no spin–orbit coupling, zero-point energy or entropy. The periodic cell has 142 sites and one guest for every 0.83 nm² of the interface, 9.8 Å from its images. Its size is fixed, and its second interface, whose atoms are held, is 14.4 Å away across the Ir. The learned potential PET-MAD proposed forms at the interface from 25 starts. r²SCAN+rVV10 relaxed 10 of those forms, mostly the likeliest to be lowest. The perfect crystal, in a cell of 108 sites, was searched likewise. The starts had the guest both on sites and in holes, and an atom that it replaces goes to the perfect crystal. A guest beside a vacancy wasn't tried, and a large one may lie lower there. Nor was it tried on the sites of the C or inside that, where it may lie lower. Relaxations ran to 0.015 eV/Å, looser than the program's default, on 6 k-points with a Gaussian smearing of 0.25 eV. Each energy is a single point on 36 k-points, at a smearing of 0.15 eV, with a search for lower electronic states, extrapolated to no smearing. In those the program solves a few k-points and interpolates to the rest, which isn't its default, and the search's trials take a coarser mesh. The other cells' meshes are about as dense. The other methods are such single points on r²SCAN+rVV10's lowest structures, scaled to their own volume of Ir: rev-vdW-DF2 (390 eV, lengths × 1.0068) and RPBE+D4 (390 eV, lengths × 0.9969). Neighbours are an element's atoms up to 1.25 times as far as its nearest. A segregation energy is a form's energy less that of the guest's lowest form in the perfect crystal, so a negative one means that the interface binds it. Whether the guest would dissolve or precipitate isn't tested.", "known_errors": "In our tests on 6 cases at interfaces, twice the area moved the lowest segregation energy by 0.04 eV on average (8% of the mean size, and at most 0.11 eV), and the change in the work of separation by 0.07 eV on average (8% of the mean size, and at most 0.18 eV). Harder searches on other potentials found a form over 0.05 eV lower, in the bulk or at the interface, in none of 20 random cases, and on the faces in 4 of 20. None of those tests had a compound wire or SiO2. ", "lab_check": "Too few measurements could be compared to pass or fail our segregation energies at interfaces. Against the only one, a loosely measured enthalpy at Al's interface with Al₂O₃, r²SCAN bound the guest too weakly, by 57% of the measured size.", "clean_interface": {"method": "r²SCAN+rVV10", "surface_cells_of_wire_and_partner": [13, 16], "angle_between_their_shortest_lattice_vectors_deg": 13.9, "wire_strain_percent": 0, "partner_principal_strains_percent": [-0.5, -0.5], "wire_thickness_A": 14.4, "partner_thickness_A": 6.8, "wire_atoms_in_a_full_layer": 13, "wire_atoms_added_at_the_interface": 0, "wires_outer_layers": [{"atoms": 13, "spacing_from_the_partners_first_layer_A": 3.46}], "pairs_across_the_interface": {"Ir-C": {"shortest_A": 3.44}}, "work_of_separation_J_m2": 0.58, "work_of_parting_one_layer_within_the_wire_J_m2": 6.01, "found_by": "learned potentials' searches over translations and the number of the wire's atoms, with the lowest forms relaxed in r²SCAN+rVV10. The orientation and termination were chosen, and the interface was kept sharp."}, "in_the_perfect_crystal": [{"form": "in place of Ir", "r²SCAN+rVV10": {"site_without_the_guest": {"neighbours": "12 Ir at a mean 2.71 Å", "Voronoi_volume_A3": 14.1}, "guest_to_neighbours_A": {"Ir": [2.7, 2.7, 2.7, 2.7, 2.7, 2.7, 2.7, 2.7, 2.7, 2.7, 2.7, 2.7]}, "guest_Voronoi_volume_A3": 13.9, "largest_move_of_the_host_A": 0.01, "guest_Bader_charge_e": 2.33}}], "at_the_interface": [{"form": "in place of Ir, 1.7 Å from the plane (the roomiest site)", "such_places_per_nm2": 3.63, "r²SCAN+rVV10": {"site_without_the_guest": {"neighbours": "9 Ir at a mean 2.70 Å and 9 C at a mean 3.96 Å", "Voronoi_volume_A3": 17.5}, "guest_to_neighbours_A": {"Ir": [2.72, 2.72, 2.72, 2.73, 2.74, 2.74, 2.74, 2.74, 2.74], "C": [3.56, 3.62, 3.66, 3.78, 3.82, 3.88, 4.16, 4.26, 4.34]}, "guest_Voronoi_volume_A3": 17.9, "largest_move_of_the_host_A": 0.03, "guest_Bader_charge_e": 2.02, "segregation_energy_eV": -0.46}}, {"form": "in place of Ir, 1.7 Å from the plane", "such_places_per_nm2": 3.63, "r²SCAN+rVV10": {"site_without_the_guest": {"neighbours": "9 Ir at a mean 2.70 Å and 9 C at a mean 3.95 Å", "Voronoi_volume_A3": 17.4}, "guest_to_neighbours_A": {"Ir": [2.72, 2.72, 2.72, 2.73, 2.74, 2.74, 2.74, 2.74, 2.74], "C": [3.47, 3.59, 3.65, 3.87, 3.92, 3.98, 4.03, 4.17, 4.3]}, "guest_Voronoi_volume_A3": 17.9, "largest_move_of_the_host_A": 0.07, "guest_Bader_charge_e": 2.02, "segregation_energy_eV": -0.45}}, {"form": "in place of Ir, 1.7 Å from the plane", "such_places_per_nm2": 1.21, "r²SCAN+rVV10": {"site_without_the_guest": {"neighbours": "9 Ir at a mean 2.70 Å and 10 C at a mean 4.00 Å", "Voronoi_volume_A3": 17.4}, "guest_to_neighbours_A": {"Ir": [2.73, 2.73, 2.73, 2.73, 2.73, 2.74, 2.74, 2.74, 2.74], "C": [3.39, 3.66, 3.66, 3.69, 4.16, 4.16, 4.18, 4.18, 4.2, 4.2]}, "guest_Voronoi_volume_A3": 17.9, "largest_move_of_the_host_A": 0.04, "guest_Bader_charge_e": 2.02, "segregation_energy_eV": -0.45}}, {"form": "in place of Ir, 1.7 Å from the plane", "such_places_per_nm2": 3.63, "r²SCAN+rVV10": {"site_without_the_guest": {"neighbours": "9 Ir at a mean 2.70 Å and 9 C at a mean 3.95 Å", "Voronoi_volume_A3": 17.4}, "guest_to_neighbours_A": {"Ir": [2.72, 2.73, 2.73, 2.73, 2.74, 2.74, 2.74, 2.74, 2.74], "C": [3.45, 3.49, 3.79, 3.84, 3.89, 3.97, 4.12, 4.14]}, "guest_Voronoi_volume_A3": 17.9, "largest_move_of_the_host_A": 0.05, "guest_Bader_charge_e": 2.02, "segregation_energy_eV": -0.45}}, {"form": "in place of Ir, 1.7 Å from the plane", "such_places_per_nm2": 3.63, "r²SCAN+rVV10": {"site_without_the_guest": {"neighbours": "9 Ir at a mean 2.70 Å and 9 C at a mean 3.95 Å", "Voronoi_volume_A3": 17.4}, "guest_to_neighbours_A": {"Ir": [2.72, 2.72, 2.73, 2.73, 2.74, 2.74, 2.74, 2.74, 2.74], "C": [3.41, 3.59, 3.65, 3.82, 3.98, 4.04, 4.15, 4.18, 4.24]}, "guest_Voronoi_volume_A3": 17.9, "largest_move_of_the_host_A": 0.04, "guest_Bader_charge_e": 2.02, "segregation_energy_eV": -0.44}}, {"form": "in place of Ir, 3.9 Å from the plane", "such_places_per_nm2": 3.63, "r²SCAN+rVV10": {"site_without_the_guest": {"neighbours": "12 Ir at a mean 2.70 Å", "Voronoi_volume_A3": 13.9}, "guest_to_neighbours_A": {"Ir": [2.62, 2.63, 2.63, 2.7, 2.7, 2.7, 2.7, 2.7, 2.7, 2.71, 2.71, 2.71]}, "guest_Voronoi_volume_A3": 13.7, "largest_move_of_the_host_A": 0.04, "guest_Bader_charge_e": 2.35, "segregation_energy_eV": -0.42}}, {"form": "in place of Ir, 3.9 Å from the plane (the tightest site)", "such_places_per_nm2": 3.63, "r²SCAN+rVV10": {"site_without_the_guest": {"neighbours": "12 Ir at a mean 2.70 Å", "Voronoi_volume_A3": 13.9}, "guest_to_neighbours_A": {"Ir": [2.63, 2.63, 2.63, 2.7, 2.7, 2.7, 2.7, 2.7, 2.7, 2.72, 2.72, 2.72]}, "guest_Voronoi_volume_A3": 13.7, "largest_move_of_the_host_A": 0.08, "guest_Bader_charge_e": 2.35, "segregation_energy_eV": -0.42}}], "lowest_form": {"segregation_energy_eV": {"r²SCAN+rVV10": -0.46, "rev-vdW-DF2": -0.46, "RPBE+D4": -0.48}, "agreement": "The methods agree on the sign. In r²SCAN+rVV10, rev-vdW-DF2 and RPBE+D4 the interface binds the guest. They span 0.02 eV, or 4% of the largest."}, "cohesion": {"method": "The cell is parted between its two materials by 13 Å of vacuum, with a dipole correction, and relaxed. The change in the work of separation is the guest's energy on the faces less that in its lowest form at the interface (Rice and Wang's measure), so a positive one strengthens it and a negative one embrittles it. This is ideal brittle parting, with no plasticity, and it matters only as far as the guest gathers there. r²SCAN+rVV10 relaxed 3 of the potential's forms on the faces. The two materials stay joined at the cell's second interface.", "lab_check": "This sort missed its lab check, of the sign of a guest's effect on adhesion. With the guest in the lowest form that counted on either face, r²SCAN (in some cases r²SCAN+rVV10) had the right sign in 12 of 13 cases where it lowers a measured adhesion, and in 6 of 11 where it raises one (3 of 11 before we found values on oxides' faces unsound, and stopped counting them). With the guest kept on the wire's face those were 9 of 13 and 9 of 11. Most of the measurements are loose, and a bare face can be far more reactive than a real one.", "doubts": ["Some of these results are doubtful; see the notes after them."], "with_the_guest_on_the_face_of_the_wire": {"form": "in place of Ir, in the outermost plane of the face of Ir", "r²SCAN+rVV10": {"site_without_the_guest": {"neighbours": "9 Ir at a mean 2.70 Å"}, "guest_to_neighbours_A": {"Ir": [2.74, 2.74, 2.74, 2.74, 2.74, 2.74, 2.74, 2.75, 2.75]}, "largest_move_of_the_host_A": 0.09, "guest_Bader_charge_e": 2.0, "change_in_work_function_eV": -0.07, "segregation_energy_eV": -0.56}, "change_in_work_of_separation_eV_per_guest": {"r²SCAN+rVV10": -0.1, "rev-vdW-DF2": -0.06, "RPBE+D4": -0.14}, "at_this_coverage": {"r²SCAN+rVV10": {"J_m2": -0.02, "percent_of_the_clean_work": -3.3}}, "agreement": "The methods agree on the sign. In r²SCAN+rVV10, rev-vdW-DF2 and RPBE+D4 it lowers the work of separation of the interface. They span 0.08 eV, or 57% of the largest."}, "with_the_guest_on_the_face_of_the_other_material": {"form": "added, 2.1 Å beyond the outermost plane of the face of C", "r²SCAN+rVV10": {"guest_to_neighbours_A": {"C": [2.52, 2.52, 2.52, 2.52, 2.53, 2.53]}, "largest_move_of_the_host_A": 0.19, "guest_Bader_charge_e": 0.84, "change_in_work_function_eV": -1.2, "segregation_energy_eV": 4.17}, "change_in_work_of_separation_eV_per_guest": {"r²SCAN+rVV10": 4.62, "rev-vdW-DF2": 4.02, "RPBE+D4": 4.67}, "at_this_coverage": {"r²SCAN+rVV10": {"J_m2": 0.89, "percent_of_the_clean_work": 154.2}}, "agreement": "The methods agree on the sign. In r²SCAN+rVV10, rev-vdW-DF2 and RPBE+D4 it raises the work of this parting, which isn't the easiest. They span 0.65 eV, or 14% of the largest."}, "notes_on_the_results": {"doubts": ["In RPBE+D4, on the faces, the program questioned a state or an energy (dispersion_reference_change)."]}}, "structure": {"about": "The lowest form at the interface, relaxed in r²SCAN+rVV10, in Å, from the guest outwards. The interface is normal to z.", "cell": [[9.488, 2.348, 0.0], [-6.777, 7.043, 0.0], [0.0, 0.0, 21.22]], "atoms": "Al 0.00 0.00 0.00; Ir -1.34 0.78 -2.23; Ir 0.00 -1.55 -2.23; Ir 1.35 0.77 -2.23; Ir -1.38 -2.36 -0.08; Ir 1.37 2.37 -0.08; Ir -2.74 0.00 -0.07; Ir -1.35 2.38 -0.08; Ir 2.74 -0.02 -0.08; Ir 1.37 -2.37 -0.07; C -0.65 -0.76 3.41; C -0.99 0.61 3.43; C 0.70 -1.15 3.40; C 0.03 1.58 3.44; C 1.72 -0.18 3.41; Ir -2.69 -1.56 -2.23; Ir 0.00 3.12 -2.24; Ir 2.70 -1.56 -2.23; C 1.38 1.19 3.43; C -1.67 -1.74 3.39; C -2.35 1.00 3.41; C 1.04 -2.52 3.38; C -0.31 2.95 3.43; C 3.08 -0.57 3.39; Ir -4.04 2.35 -0.08; Ir 4.06 -2.35 -0.07; C 2.40 2.17 3.41; Ir -1.35 -0.78 -4.44; Ir 0.00 1.56 -4.44; Ir -4.06 0.78 -2.25; Ir 1.36 -0.78 -4.44; Ir -1.35 -3.91 -2.26; Ir -2.71 3.13 -2.26; Ir 1.36 -3.91 -2.25; Ir 2.72 3.13 -2.25; Ir 4.07 0.79 -2.26; C -3.02 -1.35 3.39; C -3.36 0.02 3.39; C -1.33 -3.11 3.39; C 0.03 -3.50 3.38; C -2.68 2.37 3.40; C -1.67 3.34 3.41; C 2.40 -2.92 3.38; C 3.41 -1.94 3.38; C 0.70 3.93 3.41; C 2.06 3.54 3.40; C 4.09 0.41 3.39; C 3.75 1.78 3.39; Ir 5.42 0.02 -0.07; Ir -5.43 -0.02 -0.08; Ir -2.72 1.57 -4.46; Ir 0.00 -3.14 -4.46; Ir 2.72 1.57 -4.46; C -4.72 0.41 3.38; C -4.04 2.76 3.38; Ir -4.06 -0.78 -4.45; Ir 1.36 3.91 -4.45; Ir -2.71 -3.13 -4.44; Ir 2.71 -3.12 -4.45; Ir -1.35 3.91 -4.44; Ir 5.43 -1.56 -2.24; Ir 4.07 -0.78 -4.44; C 4.77 -2.33 3.39; C -5.06 1.78 3.38; C 5.45 0.02 3.38; Ir 0.00 0.00 -6.67; C 0.34 0.20 6.73; C -0.67 -0.78 6.72; C 5.79 -1.35 3.39; C 0.00 1.57 6.74; C 1.70 -0.20 6.72; C -2.03 -0.39 6.73; C -0.34 -2.15 6.70; C -1.35 1.96 6.73; C 2.04 -1.57 6.70; Ir -5.42 1.57 -4.44; Ir -6.78 2.36 -0.08; Ir 6.80 -2.35 -0.07; C -2.37 0.98 6.72; Ir -1.35 -2.34 -6.67; Ir -2.71 0.00 -6.67; Ir -1.35 2.35 -6.67; Ir 1.36 -2.34 -6.67; Ir 1.36 2.35 -6.67; Ir 2.71 0.00 -6.67; C 1.02 -2.54 6.69; C 1.02 2.54 6.73; C 2.71 0.78 6.73; C 2.38 2.15 6.72; C -3.05 -1.37 6.72; C -1.35 -3.13 6.71; C -6.41 2.17 3.38; C -1.69 3.33 6.72; C -2.71 -2.74 6.73; C 3.39 -1.96 6.71; C -3.72 1.37 6.70; C 0.68 3.91 6.72; C 1.36 -3.91 6.68; C 4.07 0.39 6.72; C 7.14 -1.74 3.39; C -4.40 -0.98 6.73; C 4.41 -0.98 6.73; C -1.01 -4.50 6.70; Ir -4.06 2.35 -6.67; Ir 4.07 -2.35 -6.67; C -4.74 0.39 6.71; C -4.06 2.74 6.69; C 3.73 -3.32 6.70; Ir -5.43 0.00 -6.67; Ir 5.43 0.00 -6.67; C 5.76 -1.37 6.72; Ir 0.00 -1.56 -8.87; Ir -1.35 0.78 -8.87; Ir 1.36 0.79 -8.87; C -6.10 0.78 6.70; Ir -2.71 -1.56 -8.87; Ir 0.00 3.13 -8.87; Ir 2.71 -1.56 -8.87; C 6.10 -2.74 6.73; C -6.43 2.15 6.69; Ir 1.36 -3.91 -8.87; Ir -4.07 0.78 -8.87; Ir 2.71 3.13 -8.87; Ir -1.35 -3.91 -8.88; Ir -2.71 3.13 -8.87; Ir -6.77 2.36 -6.67; Ir 4.07 0.79 -8.88; Ir 6.78 -2.35 -6.67; Ir 0.00 1.57 10.18; Ir -1.35 -0.78 10.18; Ir 1.36 -0.78 10.18; Ir 5.42 -1.56 -8.87; Ir -2.71 1.56 10.18; Ir 2.71 1.57 10.18; Ir 0.00 -3.13 10.18; Ir -2.71 -3.13 10.18; Ir -1.35 3.91 10.18; Ir -4.07 -0.78 10.18; Ir 4.07 -0.78 10.18; Ir 1.36 3.92 10.18; Ir 2.71 -3.13 10.18; Ir -5.42 1.57 10.18"}, "run_times": ["r²SCAN+rVV10 stresses of the perfect crystal, for its lattice, in the DFT code (1 atoms): 8 s on 16 vCPUs (AMD EPYC).", "relaxations with the learned potential PET-MAD, which propose the guest's sites, 3 runs (108 to 142 atoms): 101 to 145 s each on 16 vCPUs (AMD EPYC, Intel Xeon).", "r²SCAN+rVV10 relaxation, 15 runs (108 to 142 atoms): 275 to 3,665 s each on 8 vCPUs (AMD EPYC, Intel Xeon).", "r²SCAN+rVV10 single point, with a search for lower electronic states, in the DFT code, 10 runs (108 to 142 atoms): 497 to 2,323 s each on 16 vCPUs (AMD EPYC, Intel Xeon).", "rev-vdW-DF2 stresses of the perfect crystal, for its lattice, in the DFT code (1 atoms): 9 s on 16 vCPUs (AMD EPYC).", "rev-vdW-DF2 single point, with a search for lower electronic states, in the DFT code, 2 runs (108 to 142 atoms): 161 to 1,095 s each on 16 vCPUs (Intel Xeon).", "rev-vdW-DF2 single point, with a search for lower electronic states, in the DFT code, 3 runs (108 to 142 atoms): 17 to 24 s each on one H200.", "RPBE+D4 stresses of the perfect crystal, for its lattice, in the DFT code (1 atoms): 8 s on 16 vCPUs (AMD EPYC).", "RPBE+D4 single point, with a search for lower electronic states, in the DFT code, 2 runs (108 to 142 atoms): 142 to 213 s each on 16 vCPUs (AMD EPYC).", "RPBE+D4 single point, with a search for lower electronic states, in the DFT code, 3 runs (108 to 142 atoms): 20 to 22 s each on one H200.", "r²SCAN+rVV10 relaxation (142 atoms): 42 s on one H200.", "r²SCAN+rVV10 relaxation, 3 runs (142 to 143 atoms): 1,282 to 1,719 s each on 16 vCPUs (AMD EPYC, Intel Xeon).", "r²SCAN+rVV10 relaxation (142 atoms): 22 s on one H100.", "r²SCAN+rVV10 single point, with a search for lower electronic states, in the DFT code (142 atoms): 64 s on one H200.", "r²SCAN+rVV10 single point, with a search for lower electronic states, in the DFT code, 3 runs (142 to 143 atoms): 66 to 113 s each on one H100.", "rev-vdW-DF2 single point, with a search for lower electronic states, in the DFT code, 2 runs (142 to 143 atoms): 24 to 27 s each on one H100.", "RPBE+D4 single point, with a search for lower electronic states, in the DFT code, 2 runs (142 to 143 atoms): 22 to 27 s each on one H100."]}